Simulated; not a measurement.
{"reaction": "[BFCl2]2 → 2 BFCl2", "what": "Splitting the dimer of dichlorofluoroborane, in the gas", "about": "Each species is calculated as one uncharged molecule in vacuum, in its lowest form found, whatever its form in a real solid, liquid or vapour. Molecules are chosen to fill series, and some have never been made.", "series": ["Splitting the dimer of MFCl2, in the gas", "Splitting the dimer of BCl2Z, in the gas", "Splitting the dimer of BFZ2, in the gas"], "method": {"program": "Our DFT code, in Gaussian basis sets, with all electrons and scalar relativity (X2C).", "structures": "Shapes, conformers and spins were searched with the learned potential OrbMol-v2. The lowest few of each spin were then relaxed in PBE0-D3(BJ), which also gave the harmonic vibrations. That used x2c-TZVPPall on C and H, and the energies' basis on other atoms.", "energies": "Single points on those structures, each with a search for lower electronic states, in x2c-TZVPPall (quadruple zeta from K on) with added diffuse functions, and with no counterpoise correction. Open shells are unrestricted, and so is a singlet where that lowers it. Each species has the spin that is lowest in ωB97M-V, which is the main method. ωB97M(2) is a double hybrid.", "CCSD(T)": "On restricted Hartree–Fock orbitals, in x2c-TZVPPall, plus MP2's change on going to x2c-QZVPPall with added diffuse functions. Hf to Hg instead have cc-pwCVTZ-PP and cc-pwCVQZ-PP, with core potentials. The valence is correlated, with any shells just under it, and the rest is frozen. It isn't extrapolated to a complete basis.", "ωB97M-V in PySCF": "A repeat in a second code, PySCF, on the same structures, in def2-TZVPPD, which has core potentials beyond Kr and otherwise no relativity.", "thermal_terms": "An ideal gas at 1 bar, of rigid rotors with PBE0-D3(BJ)'s unscaled harmonic vibrations. The entropy of modes under about 100 cm⁻¹ is damped by Grimme's formula. Only one conformer counts, so entropies and free energies of floppy molecules are rough. All the methods share these terms, and the spin–orbit shift.", "charges_and_bond_orders": "Intrinsic charges and spin populations come from our DFT code's own form of intrinsic atomic orbitals, and bond orders are Wiberg–Mayer indices in similar orbitals.", "spin_orbit_coupling": "Only degenerate radicals' first-order lowering is counted, from their PBE0 orbitals, or for a free atom from our DFT code's built-in PBE atom."}, "check_against_measurements": "This reaction counts as unchecked, as the check had too few cases like it. On 20 measured enthalpies of splitting dimers (halides of Li, Na, K, Al, Ga, In, Sn and Fe, and Al2Me6), ωB97M-V is off by a mean of 5 kJ/mol (3.1%), and passes the marks that were set beforehand.", "check_of_the_search": "Of 139 random reactions that were searched again, with 2.5 times the effort and other random starts, 0 of 263 species and 2 of 32 saddles came out over 4 kJ/mol lower. The largest fall in a barrier was 41 kJ/mol (13%). The reaction enthalpies moved by a mean of 0.1 kJ/mol (0.04%). That leaves out 1 whose repeat hadn't ended.", "products_less_reactants": {"enthalpy_at_298_K_kJ_per_mol": {"ωB97M-V": 7.3, "PBE0-D3(BJ)": 6.2, "r²SCAN-D4": 6.5, "ωB97M(2)": 5.6, "CCSD(T)": 5.7, "ωB97M-V in PySCF": 6.9}, "agreement": "The 6 values agree on its sign. They span 2 kJ/mol, or 24% of ωB97M-V's.", "its_parts_kJ_per_mol": {"ωB97M-V electronic energy": 12.2, "spin–orbit shift": 0.0, "PBE0-D3(BJ) zero-point energy": -1.2, "heating to 298 K": -3.7}, "PBE0-D3(BJ)_entropy_at_298_K_J_per_mol_K": 138, "ωB97M-V_Gibbs_energy_at_1_bar_kJ_per_mol": {"298 K": -34, "500 K": -67, "700 K": -100}, "D3(BJ)_dispersion's_part_of_PBE0's_value_kJ_per_mol": 10.2}, "ceilings_on_the_rate": {"method": "A rough ceiling, as no path was searched: the equilibrium constant, times the rate at which the two products would rejoin if every collision of hard spheres 5 Å across did so, and at most kT/h. A barrier to rejoining, a change of spin or the need to line up makes the real rate lower, perhaps by powers of ten. It's the forward rate alone, in the high-pressure limit, so a small molecule at a reactor's pressure can be far slower, and a surface far faster. The rates aren't checked against measurements, and an error of 10 kJ/mol changes one 8-fold at 300 °C. The methods share their entropies, whose error can be tenfold too, and isn't in the spread.", "200 °C": "In every method it's at the cap that kT/h sets, 10^13.0 per s, so the energies don't limit it.", "300 °C": "In every method it's at the cap that kT/h sets, 10^13.1 per s, so the energies don't limit it.", "400 °C": "In every method it's at the cap that kT/h sets, 10^13.1 per s, so the energies don't limit it."}, "species": [{"species": "[BFCl2]2", "name": "dichlorofluoroborane dimer", "formula": "B2Cl4F2", "spin": "singlet", "starts_relaxed": {"by the learned potential": 48, "by DFT, until clearly higher": 7}, "in_PBE0-D3(BJ)": {"bonds_to_the_centre": [{"ligand": "F", "count": 2, "distances_Å": {"B–F": 1.309}, "bond_order": 0.99, "relaxed_force_constant_N_per_m": 701, "ligand's_intrinsic_charge_e": -0.32}, {"ligand": "Cl", "count": 4, "distances_Å": {"B–Cl": 1.744}, "bond_order": 1.19, "relaxed_force_constant_N_per_m": 359, "ligand's_intrinsic_charge_e": -0.07}], "angles_degrees": {"Cl–B–Cl": [121], "Cl–B–F": [119, 120]}, "distance_between_the_centres_Å": 3.791, "bond_order_between_the_centres": 0.0, "centre's_charge_e": {"intrinsic": 0.46, "Bader": 2.23}, "dipole_moment_D": 0.46, "highest_filled_level_eV": -9.46, "orbital_gap_eV": 8.24, "zero_point_energy_kJ_per_mol": 49.8, "entropy_at_298_K_J_per_mol_K": 437, "strongest_harmonic_infrared_bands_[cm⁻¹,km/mol]": [[363, 9], [516, 66], [563, 6], [999, 782], [1345, 580]], "atoms_Å": "B 0.000 0.000 0.000; F -1.218 0.271 -0.397; Cl 1.292 1.091 -0.425; Cl 0.298 -1.424 0.948; B 2.206 -1.247 -2.819; F 2.715 -0.275 -3.534; Cl 3.220 -2.128 -1.719; Cl 0.518 -1.641 -3.009"}}, {"species": "BFCl2", "name": "dichlorofluoroborane", "formula": "BCl2F", "spin": "singlet", "starts_relaxed": {"by the learned potential": 16, "by DFT, until clearly higher": 3}, "in_PBE0-D3(BJ)": {"bonds_to_the_centre": [{"ligand": "F", "count": 1, "distances_Å": {"B–F": 1.31}, "bond_order": 0.99, "relaxed_force_constant_N_per_m": 697, "ligand's_intrinsic_charge_e": -0.33}, {"ligand": "Cl", "count": 2, "distances_Å": {"B–Cl": 1.739}, "bond_order": 1.21, "relaxed_force_constant_N_per_m": 370, "ligand's_intrinsic_charge_e": -0.07}], "angles_degrees": {"Cl–B–Cl": [121], "Cl–B–F": [119]}, "centre's_charge_e": {"intrinsic": 0.47, "Bader": 2.23}, "dipole_moment_D": 0.29, "highest_filled_level_eV": -9.45, "orbital_gap_eV": 8.34, "zero_point_energy_kJ_per_mol": 24.3, "entropy_at_298_K_J_per_mol_K": 287, "strongest_harmonic_infrared_bands_[cm⁻¹,km/mol]": [[364, 6], [525, 18], [564, 4], [1005, 486], [1342, 313]], "atoms_Å": "B 0.000 0.000 0.000; F -1.247 -0.398 -0.054; Cl 0.866 -0.121 1.503; Cl 0.752 0.638 -1.432"}}], "notes_on_the_results": {"remarks": ["The lowest dimer found is a loose pair, with no bonded bridge."]}, "run_times": ["search over shapes, conformers and spins, with the learned potential OrbMol-v2, 2 runs (4 to 8 atoms): 12 to 52 s each on 4 vCPUs (AMD EPYC).", "PBE0-D3(BJ) relaxations and vibrations, in our DFT code, 2 runs (4 to 8 atoms): 36 to 638 s each on 4 vCPUs (AMD EPYC).", "single points in four functionals, with PBE0's charges and bond orders, in our DFT code, 2 runs (4 to 8 atoms): 16 to 72 s each on 4 vCPUs (AMD EPYC).", "CCSD(T) in a triple-zeta basis, and MP2 in a quadruple-zeta one, in our DFT code (8 atoms): 69 s on 16 vCPUs (AMD EPYC).", "CCSD(T) in a triple-zeta basis, and MP2 in a quadruple-zeta one, in our DFT code (4 atoms): 10 s on 4 vCPUs (AMD EPYC)."]}